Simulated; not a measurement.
{"material": "amorphous Hf₀.₅Sc₀.₅O₁.₂₇N₀.₃₂ on GaN", "family": "amorphous insulators on GaN and silicon carbide", "design": {"channel": "GaN", "host": "Sc", "guest": "Hf", "share": 0.5, "nitrogen": 0.2}, "what": "one periodic stack of partly crystallised Hf₀.₅Sc₀.₅O₁.₂₇N₀.₃₂ and GaN(0001), with two interfaces", "formula": "Ga120Hf21Sc21H18N135O60", "method": "Quenched from the melt with the learned potential PET-MAD, and partly relaxed in r²SCAN with the channel's inner planes held. The barriers use this stack's line-up, HSE06 edges for the channel, and dielectric-dependent PBE0 edges for the vibrating glass. The channel is two mirrored halves, whose backs are capped with hydrogen and face each other across a gap.", "check_against_measurements": {"summary": "Barriers for holes were compared with 18 photoemission values from three groups, mostly of simple oxides on GaN. A change of insulator within one group's values was 0.63 eV off, against 1.03 eV for predicting no change, but among the metal oxides alone it was hardly better than predicting no change. Barriers for electrons failed the same check (1.6 eV off, no better than no change), and oxynitrides, the interface's own dipole and the other properties are unchecked.", "properties": {"barrier for holes": {"bar": "missed, with an error in a change of 0.63 eV, where 0.5 was allowed and predicting no change gives 1.03", "least_change_taken_as_resolved": "0.65 eV"}}, "failed": {"barrier for electrons": "an error in a change of 1.63 eV, against a bar of 0.50 and 1.60 for predicting no change"}}, "known_limit": "Against 12 measured cases on GaN and SiC, ten of this method's conduction edges were within about 0.8 eV, as often high as low. MgO's was about 3 eV too low, and that of an oxide of Al and Ti 1.5 eV too high. So a change in the barrier for electrons between insulators was no better than predicting none.", "caveats": ["By our own rule, a cell is partly crystallised if its cations' strongest Bragg peak is over half a perfect crystal's. Glassy ones have 0.15 to 0.4 of it, and some lie between.", "The hybrid's gaps of these glasses can miss those of real films by about 2 eV either way. Silica's is 9.9 eV against a measured 8.9 (Afanas'ev and Stesmans, 2000), and MgO's barriers on GaN are 2.3 eV for holes and 0.1 for electrons, against a measured 1.2 and 2.8 (Supardan and colleagues, 2019)."], "against_photoemission": "This very pair wasn't compared. In the check's HfO₂ on GaN, the barrier for holes is 0.31 eV above the median of 2 series of measurements (whose values span 1.3 eV). Nitrogen moves the valence edge, and this design may miss by another amount.", "quench_ps": 13.8, "partly_crystallised": true, "strongest_bragg_peak_of_the_cations": 0.584, "barriers_ev": {"electrons": 1.039, "holes": 0.522}, "r2scan_gap_at_one_k_point_ev": 2.239, "largest_force_left_ev_angstrom": 0.224, "structure_from_learned_potential": {"lattice_angstrom": [[9.567, 5.524, 0.0], [-9.567, 5.524, 0.0], [0.0, 0.0, 44.323]], "sites_fractional": [["Ga", 0.9963, 0.4943, 0.6335], ["Ga", 0.162, 0.826, 0.6339], ["Ga", 0.9945, 0.9918, 0.6332], ["Ga", 0.1618, 0.3244, 0.6327], ["Ga", 0.3273, 0.6589, 0.6331], ["Ga", 0.3284, 0.158, 0.6335], ["Ga", 0.4959, 0.4919, 0.6325], ["Ga", 0.6636, 0.8272, 0.6317], ["Ga", 0.495, 0.991, 0.6333], ["Ga", 0.6625, 0.3257, 0.6335], ["Ga", 0.829, 0.6596, 0.6337], ["Ga", 0.8275, 0.1597, 0.633], ["N", 0.1613, 0.6591, 0.6184], ["N", 0.3296, 0.9931, 0.6193], ["N", 0.1627, 0.1588, 0.6189], ["N", 0.3287, 0.4922, 0.6186], ["N", 0.4951, 0.8255, 0.6183], ["N", 0.4965, 0.325, 0.619], ["N", 0.6624, 0.6592, 0.6188], ["N", 0.8304, 0.9957, 0.6184], ["N", 0.6614, 0.1601, 0.6189], ["N", 0.829, 0.4917, 0.619], ["N", 0.9956, 0.8265, 0.6191], ["N", 0.9959, 0.3273, 0.6192], ["Ga", 0.166, 0.6657, 0.5746], ["Ga", 0.3329, 0.999, 0.5748], ["Ga", 0.1664, 0.1657, 0.5746], ["Ga", 0.3328, 0.4993, 0.5745], ["Ga", 0.4992, 0.8324, 0.5744], ["Ga", 0.4998, 0.3321, 0.5746], ["Ga", 0.6664, 0.6656, 0.5745], ["Ga", 0.8334, 0.9998, 0.5743], ["Ga", 0.666, 0.166, 0.5746], ["Ga", 0.833, 0.4989, 0.5748], ["Ga", 0.9997, 0.8324, 0.5748], ["Ga", 0.9996, 0.333, 0.5747], ["N", 0.0, 0.5, 0.56], ["N", 0.1667, 0.8333, 0.56], ["N", 0.0, 0.0, 0.56], ["N", 0.1667, 0.3333, 0.56], ["N", 0.3333, 0.6667, 0.56], ["N", 0.3333, 0.1667, 0.56], ["N", 0.5, 0.5, 0.56], ["N", 0.6667, 0.8333, 0.56], ["N", 0.5, 0.0, 0.56], ["N", 0.6667, 0.3333, 0.56], ["N", 0.8333, 0.6667, 0.56], ["N", 0.8333, 0.1667, 0.56], ["Ga", 0.0, 0.5, 0.5158], ["Ga", 0.1667, 0.8333, 0.5158], ["Ga", 0.0, 0.0, 0.5158], ["Ga", 0.1667, 0.3333, 0.5158], ["Ga", 0.3333, 0.6667, 0.5158], ["Ga", 0.3333, 0.1667, 0.5158], ["Ga", 0.5, 0.5, 0.5158], ["Ga", 0.6667, 0.8333, 0.5158], ["Ga", 0.5, 0.0, 0.5158], ["Ga", 0.6667, 0.3333, 0.5158], ["Ga", 0.8333, 0.6667, 0.5158], ["Ga", 0.8333, 0.1667, 0.5158], ["N", 0.1667, 0.6667, 0.5014], ["N", 0.3333, 1.0, 0.5014], ["N", 0.1667, 0.1667, 0.5014], ["N", 0.3333, 0.5, 0.5014], ["N", 0.5, 0.8333, 0.5014], ["N", 0.5, 0.3333, 0.5014], ["N", 0.6667, 0.6667, 0.5014], ["N", 0.8333, 1.0, 0.5014], ["N", 0.6667, 0.1667, 0.5014], ["N", 0.8333, 0.5, 0.5014], ["N", 0.0, 0.8333, 0.5014], ["N", 1.0, 0.3333, 0.5014], ["Ga", 0.1667, 0.6667, 0.4572], ["Ga", 0.3333, 1.0, 0.4572], ["Ga", 0.1667, 0.1667, 0.4572], ["Ga", 0.3333, 0.5, 0.4572], ["Ga", 0.5, 0.8333, 0.4572], ["Ga", 0.5, 0.3333, 0.4572], ["Ga", 0.6667, 0.6667, 0.4572], ["Ga", 0.8333, 1.0, 0.4572], ["Ga", 0.6667, 0.1667, 0.4572], ["Ga", 0.8333, 0.5, 0.4572], ["Ga", 0.0, 0.8333, 0.4572], ["Ga", 1.0, 0.3333, 0.4572], ["N", 0.0, 0.5, 0.4428], ["N", 0.1667, 0.8333, 0.4428], ["N", 0.0, 0.0, 0.4428], ["N", 0.1667, 0.3333, 0.4428], ["N", 0.3333, 0.6667, 0.4428], ["N", 0.3333, 0.1667, 0.4428], ["N", 0.5, 0.5, 0.4428], ["N", 0.6667, 0.8333, 0.4428], ["N", 0.5, 0.0, 0.4428], ["N", 0.6667, 0.3333, 0.4428], ["N", 0.8333, 0.6667, 0.4428], ["N", 0.8333, 0.1667, 0.4428], ["Ga", 0.0, 0.5, 0.3986], ["Ga", 0.1667, 0.8333, 0.3986], ["Ga", 0.0, 0.0, 0.3986], ["Ga", 0.1667, 0.3333, 0.3986], ["Ga", 0.3333, 0.6667, 0.3986], ["Ga", 0.3333, 0.1667, 0.3986], ["Ga", 0.5, 0.5, 0.3986], ["Ga", 0.6667, 0.8333, 0.3986], ["Ga", 0.5, 0.0, 0.3986], ["Ga", 0.6667, 0.3333, 0.3986], ["Ga", 0.8333, 0.6667, 0.3986], ["Ga", 0.8333, 0.1667, 0.3986], ["N", 0.1667, 0.6667, 0.3842], ["N", 0.3333, 1.0, 0.3842], ["N", 0.1667, 0.1667, 0.3842], ["N", 0.3333, 0.5, 0.3842], ["N", 0.5, 0.8333, 0.3842], ["N", 0.5, 0.3333, 0.3842], ["N", 0.6667, 0.6667, 0.3842], ["N", 0.8333, 1.0, 0.3842], ["N", 0.6667, 0.1667, 0.3842], ["N", 0.8333, 0.5, 0.3842], ["N", 0.0, 0.8333, 0.3842], ["N", 1.0, 0.3333, 0.3842], ["H", 0.3333, 1.0, 0.3612], ["H", 0.1667, 0.1667, 0.3612], ["H", 0.3333, 0.5, 0.3612], ["H", 0.5, 0.8333, 0.3612], ["H", 0.6667, 0.6667, 0.3612], ["H", 0.6667, 0.1667, 0.3612], ["H", 0.8333, 0.5, 0.3612], ["H", 0.0, 0.8333, 0.3612], ["H", 1.0, 0.3333, 0.3612], ["Ga", 0.9998, 0.5025, 0.0007], ["Ga", 0.1675, 0.8379, 0.0014], ["Ga", 0.0038, 0.0062, 0.9992], ["Ga", 0.1671, 0.3364, 0.9993], ["Ga", 0.3355, 0.6713, 0.0011], ["Ga", 0.3347, 0.1722, 0.9999], ["Ga", 0.5002, 0.5032, 0.0001], ["Ga", 0.6695, 0.8376, 0.0014], ["Ga", 0.5028, 0.0055, 0.0], ["Ga", 0.6666, 0.3363, 0.9976], ["Ga", 0.835, 0.6678, 0.0031], ["Ga", 0.8329, 0.1691, 0.9989], ["N", 0.1672, 0.6691, 0.0146], ["N", 0.3362, 0.0059, 0.0142], ["N", 0.1695, 0.1723, 0.0143], ["N", 0.3328, 0.5029, 0.0142], ["N", 0.5009, 0.8382, 0.0147], ["N", 0.5017, 0.3366, 0.0141], ["N", 0.6662, 0.6674, 0.0152], ["N", 0.8367, 0.0065, 0.0147], ["N", 0.6679, 0.1714, 0.0138], ["N", 0.8325, 0.4991, 0.0148], ["N", 0.0017, 0.8376, 0.0153], ["N", 0.0005, 0.3355, 0.0138], ["Ga", 0.1667, 0.6668, 0.0588], ["Ga", 0.3342, 0.0013, 0.0585], ["Ga", 0.1671, 0.1673, 0.0584], ["Ga", 0.3331, 0.4999, 0.0585], ["Ga", 0.5002, 0.8342, 0.0588], ["Ga", 0.5007, 0.3336, 0.0582], ["Ga", 0.6661, 0.6664, 0.059], ["Ga", 0.8344, 0.0015, 0.0585], ["Ga", 0.6673, 0.1677, 0.0581], ["Ga", 0.8328, 0.499, 0.0588], ["Ga", 0.0005, 0.8345, 0.059], ["Ga", 0.0, 0.3331, 0.0582], ["N", 0.0, 0.5, 0.073], ["N", 0.1667, 0.8333, 0.073], ["N", 0.0, 0.0, 0.073], ["N", 0.1667, 0.3333, 0.073], ["N", 0.3333, 0.6667, 0.073], ["N", 0.3333, 0.1667, 0.073], ["N", 0.5, 0.5, 0.073], ["N", 0.6667, 0.8333, 0.073], ["N", 0.5, 0.0, 0.073], ["N", 0.6667, 0.3333, 0.073], ["N", 0.8333, 0.6667, 0.073], ["N", 0.8333, 0.1667, 0.073], ["Ga", 0.0, 0.5, 0.1172], ["Ga", 0.1667, 0.8333, 0.1172], ["Ga", 0.0, 0.0, 0.1172], ["Ga", 0.1667, 0.3333, 0.1172], ["Ga", 0.3333, 0.6667, 0.1172], ["Ga", 0.3333, 0.1667, 0.1172], ["Ga", 0.5, 0.5, 0.1172], ["Ga", 0.6667, 0.8333, 0.1172], ["Ga", 0.5, 0.0, 0.1172], ["Ga", 0.6667, 0.3333, 0.1172], ["Ga", 0.8333, 0.6667, 0.1172], ["Ga", 0.8333, 0.1667, 0.1172], ["N", 0.1667, 0.6667, 0.1316], ["N", 0.3333, 1.0, 0.1316], ["N", 0.1667, 0.1667, 0.1316], ["N", 0.3333, 0.5, 0.1316], ["N", 0.5, 0.8333, 0.1316], ["N", 0.5, 0.3333, 0.1316], ["N", 0.6667, 0.6667, 0.1316], ["N", 0.8333, 1.0, 0.1316], ["N", 0.6667, 0.1667, 0.1316], ["N", 0.8333, 0.5, 0.1316], ["N", 0.0, 0.8333, 0.1316], ["N", 1.0, 0.3333, 0.1316], ["Ga", 0.1667, 0.6667, 0.1758], ["Ga", 0.3333, 1.0, 0.1758], ["Ga", 0.1667, 0.1667, 0.1758], ["Ga", 0.3333, 0.5, 0.1758], ["Ga", 0.5, 0.8333, 0.1758], ["Ga", 0.5, 0.3333, 0.1758], ["Ga", 0.6667, 0.6667, 0.1758], ["Ga", 0.8333, 1.0, 0.1758], ["Ga", 0.6667, 0.1667, 0.1758], ["Ga", 0.8333, 0.5, 0.1758], ["Ga", 0.0, 0.8333, 0.1758], ["Ga", 1.0, 0.3333, 0.1758], ["N", 0.0, 0.5, 0.1902], ["N", 0.1667, 0.8333, 0.1902], ["N", 0.0, 0.0, 0.1902], ["N", 0.1667, 0.3333, 0.1902], ["N", 0.3333, 0.6667, 0.1902], ["N", 0.3333, 0.1667, 0.1902], ["N", 0.5, 0.5, 0.1902], ["N", 0.6667, 0.8333, 0.1902], ["N", 0.5, 0.0, 0.1902], ["N", 0.6667, 0.3333, 0.1902], ["N", 0.8333, 0.6667, 0.1902], ["N", 0.8333, 0.1667, 0.1902], ["Ga", 0.0, 0.5, 0.2344], ["Ga", 0.1667, 0.8333, 0.2344], ["Ga", 0.0, 0.0, 0.2344], ["Ga", 0.1667, 0.3333, 0.2344], ["Ga", 0.3333, 0.6667, 0.2344], ["Ga", 0.3333, 0.1667, 0.2344], ["Ga", 0.5, 0.5, 0.2344], ["Ga", 0.6667, 0.8333, 0.2344], ["Ga", 0.5, 0.0, 0.2344], ["Ga", 0.6667, 0.3333, 0.2344], ["Ga", 0.8333, 0.6667, 0.2344], ["Ga", 0.8333, 0.1667, 0.2344], ["N", 0.1667, 0.6667, 0.2488], ["N", 0.3333, 1.0, 0.2488], ["N", 0.1667, 0.1667, 0.2488], ["N", 0.3333, 0.5, 0.2488], ["N", 0.5, 0.8333, 0.2488], ["N", 0.5, 0.3333, 0.2488], ["N", 0.6667, 0.6667, 0.2488], ["N", 0.8333, 1.0, 0.2488], ["N", 0.6667, 0.1667, 0.2488], ["N", 0.8333, 0.5, 0.2488], ["N", 0.0, 0.8333, 0.2488], ["N", 1.0, 0.3333, 0.2488], ["H", 0.3333, 1.0, 0.2718], ["H", 0.1667, 0.1667, 0.2718], ["H", 0.3333, 0.5, 0.2718], ["H", 0.5, 0.8333, 0.2718], ["H", 0.6667, 0.6667, 0.2718], ["H", 0.6667, 0.1667, 0.2718], ["H", 0.8333, 0.5, 0.2718], ["H", 0.0, 0.8333, 0.2718], ["H", 1.0, 0.3333, 0.2718], ["O", 0.6693, 0.8305, 0.6735], ["Sc", 0.5, 0.3921, 0.8192], ["O", 0.6639, 0.4677, 0.7872], ["O", 0.1519, 0.3119, 0.6754], ["O", 0.399, 0.5034, 0.8446], ["N", 0.3268, 0.3447, 0.9046], ["O", 0.497, 0.1674, 0.733], ["Hf", 0.8279, 0.5123, 0.9314], ["N", 0.314, 0.3093, 0.7263], ["Sc", 0.9891, 0.3076, 0.6999], ["N", 0.8313, 0.3238, 0.7352], ["N", 0.6755, 0.8368, 0.9595], ["Hf", 0.8415, 0.8357, 0.9422], ["O", 0.5128, 0.9826, 0.675], ["N", 0.6649, 0.3481, 0.9546], ["N", 0.4922, 0.6385, 0.7246], ["O", 0.329, 0.7437, 0.8354], ["Hf", 0.53, 0.8449, 0.9343], ["O", 0.0089, 0.2861, 0.7782], ["Sc", 0.6243, 0.1687, 0.8261], ["Sc", 0.4711, 0.8477, 0.8695], ["O", 0.2101, 0.1868, 0.7826], ["O", 0.3524, 0.8065, 0.7284], ["Hf", 0.4966, 0.3515, 0.9302], ["O", 0.6808, 0.6072, 0.8386], ["Hf", 0.2283, 0.3629, 0.7636], ["Sc", 0.1763, 0.6868, 0.9349], ["O", 0.1449, 0.9765, 0.7337], ["Sc", 0.1543, 0.1557, 0.9296], ["O", 0.8256, 0.8178, 0.8972], ["N", 0.6614, 0.9747, 0.7281], ["Hf", 0.6358, 0.6647, 0.879], ["O", 0.4875, 0.1733, 0.908], ["O", 0.3436, 0.6791, 0.9582], ["O", 0.0332, 0.6561, 0.7863], ["O", 0.5616, 0.2887, 0.848], ["O", 0.3222, 0.1562, 0.676], ["O", 0.1195, 0.922, 0.7905], ["O", 0.9714, 0.1302, 0.7242], ["O", 0.6646, 0.5234, 0.9076], ["Sc", 0.8472, 0.034, 0.8709], ["Sc", 0.508, 0.9024, 0.7642], ["Hf", 0.1796, 0.6837, 0.7023], ["O", 0.8312, 0.197, 0.9568], ["O", 0.1928, 0.8441, 0.9601], ["O", 0.511, 0.0124, 0.9568], ["Sc", 0.8311, 0.1131, 0.759], ["N", 0.8563, 0.3705, 0.9053], ["Hf", 0.3034, 0.0718, 0.7667], ["O", 0.4776, 0.2117, 0.7919], ["O", 0.8437, 0.6708, 0.9608], ["O", 0.7926, 0.1601, 0.8451], ["O", 0.4819, 0.0239, 0.8524], ["O", 0.8185, 0.6303, 0.6743], ["Hf", 0.6121, 0.6347, 0.7574], ["Sc", 0.8243, 0.9309, 0.7036], ["O", 0.8785, 0.015, 0.7936], ["O", 0.0076, 0.1845, 0.9029], ["Sc", 0.0625, 0.0534, 0.8134], ["Hf", 0.9871, 0.7923, 0.7544], ["O", 0.989, 0.4852, 0.6771], ["Hf", 0.1868, 0.7939, 0.8169], ["O", 0.1593, 0.3378, 0.9564], ["Sc", 0.6545, 0.1357, 0.7004], ["O", 0.3352, 0.1764, 0.9566], ["N", 0.5711, 0.7635, 0.7863], ["O", 0.0492, 0.1921, 0.8419], ["N", 0.3242, 0.6504, 0.6759], ["Hf", 0.326, 0.4863, 0.6996], ["O", 0.9321, 0.9215, 0.8469], ["Sc", 0.0205, 0.5353, 0.8769], ["O", 0.1592, 0.5135, 0.91], ["Sc", 0.1476, 0.1208, 0.7019], ["O", 0.1645, 0.8074, 0.6745], ["N", 0.0081, 0.6723, 0.8464], ["O", 0.4226, 0.4758, 0.783], ["Sc", 0.0319, 0.837, 0.8733], ["N", 0.009, 0.0053, 0.9569], ["O", 0.8459, 0.3858, 0.8035], ["Hf", 0.2312, 0.3458, 0.8644], ["O", 0.8204, 0.1661, 0.6752], ["O", 0.0001, 0.5106, 0.958], ["O", 0.9883, 0.989, 0.6751], ["O", 0.0143, 0.6761, 0.9082], ["O", 0.2027, 0.5235, 0.7882], ["Sc", 0.7487, 0.8262, 0.814], ["O", 0.2094, 0.9448, 0.8469], ["Hf", 0.3748, 0.1218, 0.8668], ["Sc", 0.8434, 0.5832, 0.8139], ["O", 0.8146, 0.7849, 0.7339], ["O", 0.4696, 0.456, 0.6741], ["O", 0.0979, 0.4363, 0.8513], ["O", 0.3458, 0.8463, 0.909], ["O", 0.6547, 0.3149, 0.6776], ["Hf", 0.9615, 0.2989, 0.8223], ["N", 0.998, 0.6332, 0.7299], ["O", 0.2028, 0.0259, 0.9017], ["O", 0.6553, 0.8449, 0.8543], ["O", 0.8353, 0.7339, 0.7883], ["N", 0.154, 0.4669, 0.7284], ["Hf", 0.9923, 0.3294, 0.93], ["O", 0.6577, 0.1143, 0.7821], ["O", 0.3004, 0.2293, 0.8434], ["N", 0.4879, 0.689, 0.9026], ["O", 0.4722, 0.4831, 0.9584], ["O", 0.3462, 0.9221, 0.7837], ["Hf", 0.0199, 0.4847, 0.7604], ["Sc", 0.3389, 0.5161, 0.93], ["Hf", 0.8293, 0.5022, 0.7015], ["O", 0.6537, 0.0011, 0.904], ["Hf", 0.4744, 0.3095, 0.7019], ["O", 0.6524, 0.4501, 0.7293], ["Sc", 0.3853, 0.6194, 0.8098], ["Hf", 0.6556, 0.3056, 0.7629], ["Sc", 0.672, 0.1807, 0.9269], ["Sc", 0.3308, 0.0015, 0.9338], ["Hf", 0.5053, 0.8099, 0.6993]]}, "structure_after_r2scan": {"lattice_angstrom": [[9.567, 5.524, 0.0], [-9.567, 5.524, 0.0], [0.0, 0.0, 44.323]], "sites_fractional": [["Ga", 0.9999, 0.4989, 0.6334], ["Ga", 0.166, 0.8308, 0.6332], ["Ga", 0.9988, 0.9967, 0.6333], ["Ga", 0.1662, 0.3291, 0.6326], ["Ga", 0.3323, 0.6644, 0.6332], ["Ga", 0.3325, 0.1625, 0.6336], ["Ga", 0.4995, 0.4959, 0.6322], ["Ga", 0.6681, 0.8321, 0.632], ["Ga", 0.4996, 0.9956, 0.6331], ["Ga", 0.6667, 0.3305, 0.6335], ["Ga", 0.8328, 0.6639, 0.6336], ["Ga", 0.8318, 0.1643, 0.6329], ["N", 0.1653, 0.6632, 0.6183], ["N", 0.334, 0.9979, 0.619], ["N", 0.1668, 0.1632, 0.6188], ["N", 0.3325, 0.4965, 0.6185], ["N", 0.5, 0.8303, 0.6181], ["N", 0.5001, 0.3289, 0.6188], ["N", 0.666, 0.6635, 0.6188], ["N", 0.8345, 1.0, 0.6184], ["N", 0.6657, 0.1645, 0.6187], ["N", 0.8326, 0.496, 0.6188], ["N", 0.9989, 0.8308, 0.6189], ["N", 1.0, 0.3318, 0.6191], ["Ga", 0.1664, 0.6661, 0.5746], ["Ga", 0.3336, 0.9998, 0.5749], ["Ga", 0.1668, 0.1661, 0.5747], ["Ga", 0.3331, 0.4998, 0.5746], ["Ga", 0.4998, 0.833, 0.5745], ["Ga", 0.5001, 0.3324, 0.5747], ["Ga", 0.6668, 0.6662, 0.5746], ["Ga", 0.8338, 0.0003, 0.5745], ["Ga", 0.6664, 0.1665, 0.5747], ["Ga", 0.8333, 0.4994, 0.5748], ["Ga", 0.9999, 0.8329, 0.5748], ["Ga", 0.0001, 0.3335, 0.5748], ["N", 0.0, 0.5, 0.56], ["N", 0.1667, 0.8333, 0.56], ["N", 0.0, 0.0, 0.56], ["N", 0.1667, 0.3333, 0.56], ["N", 0.3333, 0.6667, 0.56], ["N", 0.3333, 0.1667, 0.56], ["N", 0.5, 0.5, 0.56], ["N", 0.6667, 0.8333, 0.56], ["N", 0.5, 0.0, 0.56], ["N", 0.6667, 0.3333, 0.56], ["N", 0.8333, 0.6667, 0.56], ["N", 0.8333, 0.1667, 0.56], ["Ga", 0.0, 0.5, 0.5158], ["Ga", 0.1667, 0.8333, 0.5158], ["Ga", 0.0, 0.0, 0.5158], ["Ga", 0.1667, 0.3333, 0.5158], ["Ga", 0.3333, 0.6667, 0.5158], ["Ga", 0.3333, 0.1667, 0.5158], ["Ga", 0.5, 0.5, 0.5158], ["Ga", 0.6667, 0.8333, 0.5158], ["Ga", 0.5, 0.0, 0.5158], ["Ga", 0.6667, 0.3333, 0.5158], ["Ga", 0.8333, 0.6667, 0.5158], ["Ga", 0.8333, 0.1667, 0.5158], ["N", 0.1667, 0.6667, 0.5014], ["N", 0.3333, 1.0, 0.5014], ["N", 0.1667, 0.1667, 0.5014], ["N", 0.3333, 0.5, 0.5014], ["N", 0.5, 0.8333, 0.5014], ["N", 0.5, 0.3333, 0.5014], ["N", 0.6667, 0.6667, 0.5014], ["N", 0.8333, 1.0, 0.5014], ["N", 0.6667, 0.1667, 0.5014], ["N", 0.8333, 0.5, 0.5014], ["N", 0.0, 0.8333, 0.5014], ["N", 1.0, 0.3333, 0.5014], ["Ga", 0.1667, 0.6667, 0.4572], ["Ga", 0.3333, 1.0, 0.4572], ["Ga", 0.1667, 0.1667, 0.4572], ["Ga", 0.3333, 0.5, 0.4572], ["Ga", 0.5, 0.8333, 0.4572], ["Ga", 0.5, 0.3333, 0.4572], ["Ga", 0.6667, 0.6667, 0.4572], ["Ga", 0.8333, 1.0, 0.4572], ["Ga", 0.6667, 0.1667, 0.4572], ["Ga", 0.8333, 0.5, 0.4572], ["Ga", 0.0, 0.8333, 0.4572], ["Ga", 1.0, 0.3333, 0.4572], ["N", 0.0, 0.5, 0.4428], ["N", 0.1667, 0.8333, 0.4428], ["N", 0.0, 0.0, 0.4428], ["N", 0.1667, 0.3333, 0.4428], ["N", 0.3333, 0.6667, 0.4428], ["N", 0.3333, 0.1667, 0.4428], ["N", 0.5, 0.5, 0.4428], ["N", 0.6667, 0.8333, 0.4428], ["N", 0.5, 0.0, 0.4428], ["N", 0.6667, 0.3333, 0.4428], ["N", 0.8333, 0.6667, 0.4428], ["N", 0.8333, 0.1667, 0.4428], ["Ga", 0.0, 0.5, 0.3986], ["Ga", 0.1667, 0.8333, 0.3986], ["Ga", 0.0, 0.0, 0.3986], ["Ga", 0.1667, 0.3333, 0.3986], ["Ga", 0.3333, 0.6667, 0.3986], ["Ga", 0.3333, 0.1667, 0.3986], ["Ga", 0.5, 0.5, 0.3986], ["Ga", 0.6667, 0.8333, 0.3986], ["Ga", 0.5, 0.0, 0.3986], ["Ga", 0.6667, 0.3333, 0.3986], ["Ga", 0.8333, 0.6667, 0.3986], ["Ga", 0.8333, 0.1667, 0.3986], ["N", 0.1667, 0.6667, 0.3842], ["N", 0.3333, 1.0, 0.3842], ["N", 0.1667, 0.1667, 0.3842], ["N", 0.3333, 0.5, 0.3842], ["N", 0.5, 0.8333, 0.3842], ["N", 0.5, 0.3333, 0.3842], ["N", 0.6667, 0.6667, 0.3842], ["N", 0.8333, 1.0, 0.3842], ["N", 0.6667, 0.1667, 0.3842], ["N", 0.8333, 0.5, 0.3842], ["N", 0.0, 0.8333, 0.3842], ["N", 1.0, 0.3333, 0.3842], ["H", 0.3333, 1.0, 0.3612], ["H", 0.1667, 0.1667, 0.3612], ["H", 0.3333, 0.5, 0.3612], ["H", 0.5, 0.8333, 0.3612], ["H", 0.6667, 0.6667, 0.3612], ["H", 0.6667, 0.1667, 0.3612], ["H", 0.8333, 0.5, 0.3612], ["H", 0.0, 0.8333, 0.3612], ["H", 1.0, 0.3333, 0.3612], ["Ga", 0.9994, 0.5026, 1.0], ["Ga", 0.1665, 0.8367, 0.0007], ["Ga", 0.002, 0.0047, 0.9989], ["Ga", 0.166, 0.336, 0.9991], ["Ga", 0.3341, 0.6706, 0.0006], ["Ga", 0.3334, 0.1718, 0.9996], ["Ga", 0.499, 0.5027, 0.0001], ["Ga", 0.669, 0.8375, 0.0012], ["Ga", 0.5018, 0.0053, 0.9997], ["Ga", 0.6662, 0.3364, 0.9972], ["Ga", 0.8345, 0.6674, 0.0027], ["Ga", 0.8316, 0.1691, 0.9988], ["N", 0.1664, 0.6686, 0.0144], ["N", 0.3348, 0.0052, 0.0139], ["N", 0.1681, 0.1716, 0.0141], ["N", 0.3318, 0.5028, 0.0142], ["N", 0.4998, 0.8376, 0.0145], ["N", 0.5008, 0.3363, 0.014], ["N", 0.6659, 0.6671, 0.015], ["N", 0.8358, 0.0065, 0.0147], ["N", 0.6668, 0.171, 0.0138], ["N", 0.8326, 0.4992, 0.0145], ["N", 0.0012, 0.8368, 0.0151], ["N", 0.9998, 0.3358, 0.0136], ["Ga", 0.1664, 0.6667, 0.0585], ["Ga", 0.334, 0.0011, 0.0583], ["Ga", 0.1668, 0.1673, 0.0582], ["Ga", 0.3329, 0.4999, 0.0584], ["Ga", 0.5, 0.8342, 0.0586], ["Ga", 0.5006, 0.3336, 0.058], ["Ga", 0.6661, 0.6664, 0.0589], ["Ga", 0.8343, 0.0016, 0.0584], ["Ga", 0.667, 0.1676, 0.058], ["Ga", 0.8328, 0.4989, 0.0585], ["Ga", 0.0005, 0.8344, 0.0588], ["Ga", 0.9999, 0.3333, 0.058], ["N", 0.0, 0.5, 0.073], ["N", 0.1667, 0.8333, 0.073], ["N", 0.0, 0.0, 0.073], ["N", 0.1667, 0.3333, 0.073], ["N", 0.3333, 0.6667, 0.073], ["N", 0.3333, 0.1667, 0.073], ["N", 0.5, 0.5, 0.073], ["N", 0.6667, 0.8333, 0.073], ["N", 0.5, 0.0, 0.073], ["N", 0.6667, 0.3333, 0.073], ["N", 0.8333, 0.6667, 0.073], ["N", 0.8333, 0.1667, 0.073], ["Ga", 0.0, 0.5, 0.1172], ["Ga", 0.1667, 0.8333, 0.1172], ["Ga", 0.0, 0.0, 0.1172], ["Ga", 0.1667, 0.3333, 0.1172], ["Ga", 0.3333, 0.6667, 0.1172], ["Ga", 0.3333, 0.1667, 0.1172], ["Ga", 0.5, 0.5, 0.1172], ["Ga", 0.6667, 0.8333, 0.1172], ["Ga", 0.5, 0.0, 0.1172], ["Ga", 0.6667, 0.3333, 0.1172], ["Ga", 0.8333, 0.6667, 0.1172], ["Ga", 0.8333, 0.1667, 0.1172], ["N", 0.1667, 0.6667, 0.1316], ["N", 0.3333, 1.0, 0.1316], ["N", 0.1667, 0.1667, 0.1316], ["N", 0.3333, 0.5, 0.1316], ["N", 0.5, 0.8333, 0.1316], ["N", 0.5, 0.3333, 0.1316], ["N", 0.6667, 0.6667, 0.1316], ["N", 0.8333, 1.0, 0.1316], ["N", 0.6667, 0.1667, 0.1316], ["N", 0.8333, 0.5, 0.1316], ["N", 0.0, 0.8333, 0.1316], ["N", 1.0, 0.3333, 0.1316], ["Ga", 0.1667, 0.6667, 0.1758], ["Ga", 0.3333, 1.0, 0.1758], ["Ga", 0.1667, 0.1667, 0.1758], ["Ga", 0.3333, 0.5, 0.1758], ["Ga", 0.5, 0.8333, 0.1758], ["Ga", 0.5, 0.3333, 0.1758], ["Ga", 0.6667, 0.6667, 0.1758], ["Ga", 0.8333, 1.0, 0.1758], ["Ga", 0.6667, 0.1667, 0.1758], ["Ga", 0.8333, 0.5, 0.1758], ["Ga", 0.0, 0.8333, 0.1758], ["Ga", 1.0, 0.3333, 0.1758], ["N", 0.0, 0.5, 0.1902], ["N", 0.1667, 0.8333, 0.1902], ["N", 0.0, 0.0, 0.1902], ["N", 0.1667, 0.3333, 0.1902], ["N", 0.3333, 0.6667, 0.1902], ["N", 0.3333, 0.1667, 0.1902], ["N", 0.5, 0.5, 0.1902], ["N", 0.6667, 0.8333, 0.1902], ["N", 0.5, 0.0, 0.1902], ["N", 0.6667, 0.3333, 0.1902], ["N", 0.8333, 0.6667, 0.1902], ["N", 0.8333, 0.1667, 0.1902], ["Ga", 0.0, 0.5, 0.2344], ["Ga", 0.1667, 0.8333, 0.2344], ["Ga", 0.0, 0.0, 0.2344], ["Ga", 0.1667, 0.3333, 0.2344], ["Ga", 0.3333, 0.6667, 0.2344], ["Ga", 0.3333, 0.1667, 0.2344], ["Ga", 0.5, 0.5, 0.2344], ["Ga", 0.6667, 0.8333, 0.2344], ["Ga", 0.5, 0.0, 0.2344], ["Ga", 0.6667, 0.3333, 0.2344], ["Ga", 0.8333, 0.6667, 0.2344], ["Ga", 0.8333, 0.1667, 0.2344], ["N", 0.1667, 0.6667, 0.2488], ["N", 0.3333, 1.0, 0.2488], ["N", 0.1667, 0.1667, 0.2488], ["N", 0.3333, 0.5, 0.2488], ["N", 0.5, 0.8333, 0.2488], ["N", 0.5, 0.3333, 0.2488], ["N", 0.6667, 0.6667, 0.2488], ["N", 0.8333, 1.0, 0.2488], ["N", 0.6667, 0.1667, 0.2488], ["N", 0.8333, 0.5, 0.2488], ["N", 0.0, 0.8333, 0.2488], ["N", 1.0, 0.3333, 0.2488], ["H", 0.3333, 1.0, 0.2718], ["H", 0.1667, 0.1667, 0.2718], ["H", 0.3333, 0.5, 0.2718], ["H", 0.5, 0.8333, 0.2718], ["H", 0.6667, 0.6667, 0.2718], ["H", 0.6667, 0.1667, 0.2718], ["H", 0.8333, 0.5, 0.2718], ["H", 0.0, 0.8333, 0.2718], ["H", 1.0, 0.3333, 0.2718], ["O", 0.6799, 0.8436, 0.6735], ["Sc", 0.5137, 0.4074, 0.8193], ["O", 0.6824, 0.4797, 0.7861], ["O", 0.1608, 0.3228, 0.6751], ["O", 0.414, 0.5182, 0.8452], ["N", 0.3265, 0.3456, 0.9043], ["O", 0.5016, 0.1754, 0.7326], ["Hf", 0.8264, 0.5124, 0.9301], ["N", 0.3237, 0.3201, 0.7266], ["Sc", 0.9997, 0.321, 0.6993], ["N", 0.8416, 0.3347, 0.7354], ["N", 0.6736, 0.8349, 0.9593], ["Hf", 0.8369, 0.8316, 0.9416], ["O", 0.522, 0.992, 0.6745], ["N", 0.6642, 0.3481, 0.9542], ["N", 0.5049, 0.65, 0.7242], ["O", 0.3373, 0.7578, 0.8346], ["Hf", 0.5266, 0.8419, 0.9343], ["O", 0.0231, 0.3179, 0.7787], ["Sc", 0.6372, 0.1868, 0.8278], ["Sc", 0.4757, 0.8584, 0.8695], ["O", 0.2153, 0.201, 0.7839], ["O", 0.3638, 0.8222, 0.7277], ["Hf", 0.4956, 0.3529, 0.9304], ["O", 0.6852, 0.592, 0.8401], ["Hf", 0.2448, 0.3797, 0.7642], ["Sc", 0.1729, 0.685, 0.9328], ["O", 0.1522, 0.989, 0.7337], ["Sc", 0.1495, 0.1535, 0.9299], ["O", 0.8223, 0.8201, 0.8966], ["N", 0.6732, 0.9915, 0.7279], ["Hf", 0.6286, 0.6619, 0.8773], ["O", 0.486, 0.1742, 0.9086], ["O", 0.34, 0.6776, 0.9578], ["O", 0.0395, 0.6652, 0.7868], ["O", 0.5579, 0.2942, 0.8493], ["O", 0.3294, 0.1665, 0.6758], ["O", 0.1264, 0.9347, 0.7904], ["O", 0.9821, 0.1454, 0.7242], ["O", 0.6627, 0.5242, 0.908], ["Sc", 0.8432, 0.0288, 0.8741], ["Sc", 0.5197, 0.9237, 0.7644], ["Hf", 0.1921, 0.7003, 0.7019], ["O", 0.8285, 0.1971, 0.9571], ["O", 0.1903, 0.8394, 0.9595], ["O", 0.508, 0.0109, 0.9568], ["Sc", 0.8433, 0.1404, 0.7579], ["N", 0.8513, 0.3656, 0.9047], ["Hf", 0.3101, 0.087, 0.7664], ["O", 0.4835, 0.2282, 0.7916], ["O", 0.8428, 0.6699, 0.9604], ["O", 0.781, 0.138, 0.8471], ["O", 0.4807, 0.0326, 0.8529], ["O", 0.8257, 0.6379, 0.674], ["Hf", 0.625, 0.6536, 0.7581], ["Sc", 0.835, 0.9481, 0.7038], ["O", 0.889, 0.0639, 0.7975], ["O", 0.996, 0.1754, 0.9054], ["Sc", 0.1094, 0.0731, 0.8213], ["Hf", 0.9957, 0.8062, 0.7548], ["O", 0.9954, 0.4942, 0.6766], ["Hf", 0.1929, 0.8068, 0.8167], ["O", 0.1569, 0.3373, 0.9564], ["Sc", 0.6619, 0.1467, 0.6996], ["O", 0.3321, 0.1754, 0.9567], ["N", 0.5858, 0.786, 0.7856], ["O", 0.0537, 0.1929, 0.8466], ["N", 0.3364, 0.6631, 0.6758], ["Hf", 0.3374, 0.4998, 0.6996], ["O", 0.9366, 0.9272, 0.8466], ["Sc", 0.0139, 0.5258, 0.8735], ["O", 0.1566, 0.5081, 0.9081], ["Sc", 0.1566, 0.1331, 0.7021], ["O", 0.1731, 0.8194, 0.6737], ["N", 0.021, 0.686, 0.8465], ["O", 0.4404, 0.4925, 0.7836], ["Sc", 0.0314, 0.8403, 0.8741], ["N", 0.0048, 0.9995, 0.9567], ["O", 0.8367, 0.3779, 0.817], ["Hf", 0.2377, 0.362, 0.8642], ["O", 0.8293, 0.1757, 0.6749], ["O", 0.0003, 0.5107, 0.9573], ["O", 0.9971, 0.0029, 0.6748], ["O", 0.0094, 0.6711, 0.9069], ["O", 0.2338, 0.5558, 0.7844], ["Sc", 0.772, 0.866, 0.8128], ["O", 0.207, 0.9643, 0.8451], ["Hf", 0.3794, 0.132, 0.8674], ["Sc", 0.8486, 0.5913, 0.8154], ["O", 0.8273, 0.8023, 0.7339], ["O", 0.4771, 0.4639, 0.6736], ["O", 0.0986, 0.4343, 0.8481], ["O", 0.3436, 0.8475, 0.9085], ["O", 0.6613, 0.3229, 0.6769], ["Hf", 0.9497, 0.2703, 0.8223], ["N", 0.0107, 0.6486, 0.7296], ["O", 0.1996, 0.0245, 0.9019], ["O", 0.6513, 0.8368, 0.8533], ["O", 0.8411, 0.7519, 0.7891], ["N", 0.1663, 0.482, 0.7269], ["Hf", 0.9891, 0.3288, 0.9301], ["O", 0.6667, 0.1331, 0.782], ["O", 0.2998, 0.2377, 0.8428], ["N", 0.4844, 0.6874, 0.9027], ["O", 0.4688, 0.4818, 0.9587], ["O", 0.354, 0.939, 0.7831], ["Hf", 0.0463, 0.5071, 0.7598], ["Sc", 0.336, 0.5145, 0.9302], ["Hf", 0.8408, 0.5154, 0.7021], ["O", 0.6503, 0.9973, 0.9038], ["Hf", 0.4838, 0.3203, 0.7017], ["O", 0.6607, 0.4575, 0.7283], ["Sc", 0.4036, 0.6408, 0.8098], ["Hf", 0.658, 0.313, 0.7621], ["Sc", 0.6693, 0.1803, 0.9272], ["Sc", 0.3274, 0.0003, 0.9339], ["Hf", 0.5167, 0.8217, 0.6999]]}, "definitions": "The barrier for holes is the channel's valence edge less the insulator's, and that for electrons is the insulator's conduction edge less the channel's. By our own rule, the glass's valence edge passes over one filled level for every 20 anions, which in oxides usually puts it 0.2 to 0.7 eV under the highest, and with nitrogen can put it further. Its conduction edge passes over up to as many empty levels that are spread over fewer than ten atoms.", "run_times": ["r²SCAN and HSE06 on the channel's crystal (4 atoms): 11 s on 16 vCPUs (Intel Xeon).", "melt, quench and vibrations of the glass with PET-MAD, 6 runs (104 atoms): 1,824 to 4,767 s each on 4 vCPUs (AMD EPYC).", "r²SCAN relaxation of the glass in the DFT code, 6 runs (104 atoms): 201 to 849 s each on 16 vCPUs (AMD EPYC, Intel Xeon).", "levels of the glass in the DFT code, once with HSE06 and twice with dielectric-dependent PBE0, 6 runs (104 atoms): 426 to 971 s each on 16 vCPUs (AMD EPYC, Intel Xeon).", "melt and quench of the insulator on the channel with PET-MAD, 10 runs (285 atoms): 771 to 1,840 s each on 16 vCPUs (AMD EPYC, Intel Xeon).", "r²SCAN relaxation of the stack in the DFT code, 10 runs (375 atoms): 482 to 1,210 s each on 16 vCPUs (AMD EPYC, Intel Xeon)."]}